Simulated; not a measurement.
{"series": "Ions by the loss of SiMe3 from MH(SiMe3), in the gas", "what_changes": "the central atom, M", "about": "These values are gathered from the members' own records, and the series may have further members that aren't given here. A pair of members is compared in the methods that have both. The methods disagree on it if two put it in opposite orders, each by more than any stated margin, and it's otherwise too close to tell if one is within that margin. Signs are counted likewise. A percentage is null where the mean size is within the margin. Agreement between methods doesn't show that they're right.", "quantities": [{"quantity": "the threshold at 0 K of dissociative attachment, with the electron on what is lost, in eV", "methods_and_checks": ["A threshold is the least energy that an electron has to bring for the parts at rest, with no barrier or resonance calculated, and a negative one means that the step gives out energy. Single points in PySCF, in a triple-zeta basis with diffuse functions (quadruple zeta for CCSD(T)), on ωB97X-D3(BJ) structures, with a shared spin–orbit shift and, unless the value is vertical, zero-point energy. A member may never have been made. Each ion has the lowest form that any start reached. Other isomers weren't searched for, and may lie lower. Thresholds of attachment aren't checked against measurements."], "members": [{"member": "e⁻ + ZnH(SiMe3) → ZnH + SiMe3⁻", "ωB97M-V": 2.01, "PBE0-D3(BJ)": 2.04, "r²SCAN-D4": 2.0, "B2GP-PLYP-D3(BJ)": 2.08, "CCSD(T)": 2.09}, {"member": "e⁻ + AlH(SiMe3) → AlH + SiMe3⁻", "ωB97M-V": 0.46, "PBE0-D3(BJ)": 0.92, "r²SCAN-D4": 1.0, "B2GP-PLYP-D3(BJ)": 0.76, "CCSD(T)": 0.58}, {"member": "e⁻ + SeH(SiMe3) → SeH + SiMe3⁻", "ωB97M-V": 2.63, "PBE0-D3(BJ)": 2.76, "r²SCAN-D4": 2.73, "B2GP-PLYP-D3(BJ)": 2.74, "CCSD(T)": 2.6}, {"member": "e⁻ + TeH(SiMe3) → TeH + SiMe3⁻", "ωB97M-V": 2.02, "PBE0-D3(BJ)": 2.18, "r²SCAN-D4": 2.1, "B2GP-PLYP-D3(BJ)": 2.15, "CCSD(T)": 1.97}], "agreement": {"margin": 0.05, "all methods": {"on_each_member's_sign": {"agree": 4, "disagree": 0}, "on_each_pair's_order": {"agree": 5, "disagree": 1}}, "PBE0-D3(BJ) against ωB97M-V": {"on_each_member's_sign": {"agree": 4, "disagree": 0}, "on_each_pair's_order": {"agree": 5, "disagree": 0, "too_close_to_tell": 1}, "mean_difference": 0.195, "mean_absolute_difference_as_percent_of_the_mean_size": 11.0, "mean_absolute_difference_in_changes_between_members_as_percent_of_their_mean_size": 20.2}, "r²SCAN-D4 against ωB97M-V": {"on_each_member's_sign": {"agree": 4, "disagree": 0}, "on_each_pair's_order": {"agree": 5, "disagree": 0, "too_close_to_tell": 1}, "mean_difference": 0.178, "mean_absolute_difference_as_percent_of_the_mean_size": 10.3, "mean_absolute_difference_in_changes_between_members_as_percent_of_their_mean_size": 25.6}, "B2GP-PLYP-D3(BJ) against ωB97M-V": {"on_each_member's_sign": {"agree": 4, "disagree": 0}, "on_each_pair's_order": {"agree": 5, "disagree": 0, "too_close_to_tell": 1}, "mean_difference": 0.153, "mean_absolute_difference_as_percent_of_the_mean_size": 8.6, "mean_absolute_difference_in_changes_between_members_as_percent_of_their_mean_size": 10.9}, "CCSD(T) against ωB97M-V": {"on_each_member's_sign": {"agree": 4, "disagree": 0}, "on_each_pair's_order": {"agree": 5, "disagree": 0, "too_close_to_tell": 1}, "mean_difference": 0.03, "mean_absolute_difference_as_percent_of_the_mean_size": 3.9, "mean_absolute_difference_in_changes_between_members_as_percent_of_their_mean_size": 9.5}}}, {"quantity": "the threshold at 0 K of dissociative ionisation, in eV", "methods_and_checks": ["A threshold is the least energy that an electron has to bring for the parts at rest, with no barrier or resonance calculated, and a negative one means that the step gives out energy. Single points in PySCF, in a triple-zeta basis with diffuse functions (quadruple zeta for CCSD(T)), on ωB97X-D3(BJ) structures, with a shared spin–orbit shift and, unless the value is vertical, zero-point energy. A member may never have been made. Each ion has the lowest form that any start reached. Other isomers weren't searched for, and may lie lower. The check that follows covers only the members that are marked as within it. On 16 measured thresholds of dissociative ionisation (of halomethanes, three hydrides and three carbonyls), ωB97M-V is off by a mean of 0.25 eV (2.1%), which passes the limit of 3% that was set beforehand, as do its trends."], "members": [{"member": "e⁻ + ZnH(SiMe3) → ZnH⁺ + SiMe3 + 2 e⁻", "ωB97M-V": 10.75, "PBE0-D3(BJ)": 10.68, "r²SCAN-D4": 10.79, "B2GP-PLYP-D3(BJ)": 10.72, "CCSD(T)": 10.82}, {"member": "e⁻ + AlH(SiMe3) → AlH⁺ + SiMe3 + 2 e⁻", "ωB97M-V": 9.58, "PBE0-D3(BJ)": 9.77, "r²SCAN-D4": 9.69, "B2GP-PLYP-D3(BJ)": 9.64, "CCSD(T)": 9.78}, {"member": "e⁻ + SeH(SiMe3) → SeH⁺ + SiMe3 + 2 e⁻", "ωB97M-V": 13.33, "PBE0-D3(BJ)": 13.25, "r²SCAN-D4": 13.23, "B2GP-PLYP-D3(BJ)": 13.23, "CCSD(T)": 13.26}, {"member": "e⁻ + TeH(SiMe3) → TeH⁺ + SiMe3 + 2 e⁻", "ωB97M-V": 12.01, "PBE0-D3(BJ)": 11.95, "r²SCAN-D4": 11.84, "B2GP-PLYP-D3(BJ)": 11.91, "CCSD(T)": 11.88}], "agreement": {"margin": 0.05, "all methods": {"on_each_member's_sign": {"agree": 4, "disagree": 0}, "on_each_pair's_order": {"agree": 6, "disagree": 0}}, "PBE0-D3(BJ) against ωB97M-V": {"on_each_member's_sign": {"agree": 4, "disagree": 0}, "on_each_pair's_order": {"agree": 6, "disagree": 0}, "mean_difference": -0.005, "mean_absolute_difference_as_percent_of_the_mean_size": 0.9, "mean_absolute_difference_in_changes_between_members_as_percent_of_their_mean_size": 6.6}, "r²SCAN-D4 against ωB97M-V": {"on_each_member's_sign": {"agree": 4, "disagree": 0}, "on_each_pair's_order": {"agree": 6, "disagree": 0}, "mean_difference": -0.03, "mean_absolute_difference_as_percent_of_the_mean_size": 0.9, "mean_absolute_difference_in_changes_between_members_as_percent_of_their_mean_size": 7.8}, "B2GP-PLYP-D3(BJ) against ωB97M-V": {"on_each_member's_sign": {"agree": 4, "disagree": 0}, "on_each_pair's_order": {"agree": 6, "disagree": 0}, "mean_difference": -0.0425, "mean_absolute_difference_as_percent_of_the_mean_size": 0.6, "mean_absolute_difference_in_changes_between_members_as_percent_of_their_mean_size": 4.4}, "CCSD(T) against ωB97M-V": {"on_each_member's_sign": {"agree": 4, "disagree": 0}, "on_each_pair's_order": {"agree": 6, "disagree": 0}, "mean_difference": 0.0175, "mean_absolute_difference_as_percent_of_the_mean_size": 1.0, "mean_absolute_difference_in_changes_between_members_as_percent_of_their_mean_size": 9.0}}}, {"quantity": "the threshold at 0 K of dissociative attachment, with the electron on what remains, in eV", "methods_and_checks": ["A threshold is the least energy that an electron has to bring for the parts at rest, with no barrier or resonance calculated, and a negative one means that the step gives out energy. Single points in PySCF, in a triple-zeta basis with diffuse functions (quadruple zeta for CCSD(T)), on ωB97X-D3(BJ) structures, with a shared spin–orbit shift and, unless the value is vertical, zero-point energy. A member may never have been made. Each ion has the lowest form that any start reached. Other isomers weren't searched for, and may lie lower. Thresholds of attachment aren't checked against measurements."], "members": [{"member": "e⁻ + ZnH(SiMe3) → ZnH⁻ + SiMe3", "ωB97M-V": 2.11, "PBE0-D3(BJ)": 1.99, "r²SCAN-D4": 1.95, "B2GP-PLYP-D3(BJ)": 2.13, "CCSD(T)": 2.16}, {"member": "e⁻ + AlH(SiMe3) → AlH⁻ + SiMe3", "ωB97M-V": 1.33, "PBE0-D3(BJ)": 1.31, "r²SCAN-D4": 1.26, "B2GP-PLYP-D3(BJ)": 1.42, "CCSD(T)": 1.29}, {"member": "e⁻ + SeH(SiMe3) → SeH⁻ + SiMe3", "ωB97M-V": 1.48, "PBE0-D3(BJ)": 1.39, "r²SCAN-D4": 1.3, "B2GP-PLYP-D3(BJ)": 1.45, "CCSD(T)": 1.39}, {"member": "e⁻ + TeH(SiMe3) → TeH⁻ + SiMe3", "ωB97M-V": 0.97, "PBE0-D3(BJ)": 0.91, "r²SCAN-D4": 0.79, "B2GP-PLYP-D3(BJ)": 0.99, "CCSD(T)": 0.88}], "agreement": {"margin": 0.05, "all methods": {"on_each_member's_sign": {"agree": 4, "disagree": 0}, "on_each_pair's_order": {"agree": 5, "disagree": 0, "too_close_to_tell": 1}}, "PBE0-D3(BJ) against ωB97M-V": {"on_each_member's_sign": {"agree": 4, "disagree": 0}, "on_each_pair's_order": {"agree": 6, "disagree": 0}, "mean_difference": -0.0725, "mean_absolute_difference_as_percent_of_the_mean_size": 4.9, "mean_absolute_difference_in_changes_between_members_as_percent_of_their_mean_size": 9.2}, "r²SCAN-D4 against ωB97M-V": {"on_each_member's_sign": {"agree": 4, "disagree": 0}, "on_each_pair's_order": {"agree": 5, "disagree": 0, "too_close_to_tell": 1}, "mean_difference": -0.147, "mean_absolute_difference_as_percent_of_the_mean_size": 10.0, "mean_absolute_difference_in_changes_between_members_as_percent_of_their_mean_size": 9.8}, "B2GP-PLYP-D3(BJ) against ωB97M-V": {"on_each_member's_sign": {"agree": 4, "disagree": 0}, "on_each_pair's_order": {"agree": 5, "disagree": 0, "too_close_to_tell": 1}, "mean_difference": 0.025, "mean_absolute_difference_as_percent_of_the_mean_size": 2.7, "mean_absolute_difference_in_changes_between_members_as_percent_of_their_mean_size": 10.1}, "CCSD(T) against ωB97M-V": {"on_each_member's_sign": {"agree": 4, "disagree": 0}, "on_each_pair's_order": {"agree": 6, "disagree": 0}, "mean_difference": -0.0425, "mean_absolute_difference_as_percent_of_the_mean_size": 4.6, "mean_absolute_difference_in_changes_between_members_as_percent_of_their_mean_size": 13.2}}}]}